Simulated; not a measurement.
{"what": "Modifying a surface, as before an etch: added HF, on bare GaN(10-10)", "coverage": "4 HF molecules in the cell, which is 4.1 per nm², or 2/3 for each (1×1) cell of the unreconstructed face", "series": "The coverage changes, through 1, 2, 3, 4, 6 and 9 in the cell.", "method": "Plane-wave PAW DFT in our DFT code, with a smooth cutoff centred on 570 eV, a Γ-centred 2×2 mesh, a dipole correction, and Gaussian smearing of 0.02 eV, extrapolated to zero. Slabs and gases were relaxed in r²SCAN+rVV10. RPBE, rev-vdW-DF2 and HSE06 are single points on the r²SCAN+rVV10 structures and lattice, and of those only rev-vdW-DF2 has dispersion. The cell keeps the untreated lattice, so a modified layer can be strained. Energies have no zero-point, thermal or spin–orbit terms, and none is a barrier. Each slab's energy had a search for lower electronic states, spin-polarised ones included (a lighter one in HSE06). Each gas is the lowest of a few shapes, in each functional's own lowest spin, which needn't be the measured ground state.", "starting_surface": "Ga₄₈N₄₈, over 98.6 Å². The slab was cut from the bulk crystal, with 4 bilayers and a bare, relaxed back. The lowest 2 are held.", "search": "Basin hopping with short anneals, on the learned potentials PET-MAD-XS and PET-MAD-S (1.6), which have no spin, tried 10,435 structures, with the added atoms on the surface, in its bonds and beneath it. The lowest structures on like materials, at a lower coverage (repeated at other sites) and with other added elements were also tried here, first on a learned potential. The surface's own atoms could move, but none was added or lost. A structure didn't count if a molecule had come off (but for a hydride that hydrogen bonds hold), if two like added atoms had bonded, if one lay among the held atoms, or if it stood over 6 Å above the starting top. DFT calculated 16 of them and relaxed 3, with PET-MAD-S choosing the optimiser's steps. The lowest in this cell needn't be the real surface's form, nor one that it can reach.", "known_errors": "This surface's values haven't been checked against measurements. On elemental metals, r²SCAN+rVV10 overbound 14 measured adatoms by a mean 12% of their bonds (0.41 eV), and RPBE erred by 5%. Against nine measured enthalpies of reactions among main-group gases, the bare electronic energies were off by a mean 2% (0.16 eV) in r²SCAN+rVV10, 8% in RPBE, 5% in rev-vdW-DF2 and 2% in HSE06. Against four of tungsten's fluorides, which also lack spin–orbit coupling, r²SCAN+rVV10 overbound by a mean 7% (0.9 eV). Removal energies haven't been checked against measurements, and aren't etch rates. They can jump by several eV between coverages, with how well the hole heals. Of about 1,600 whose remaining atoms another calculation also reached, a fifth were over 10% lower with the rest in its lowest known form. RPBE's removal energies can be far below the others'. In one test each on Si, TiN and HfO₂, relaxing the slabs in RPBE at its own volume raised them by 1, 5 and 19% (up to 0.65 eV), which closed under a fifth of that difference. A second search, twice as hard and from another seed, ended over 0.05 eV a cell above or below the first in 3 of 78 plain overlayers, and in 33 of 76 rebuilt layers. Those 33 differed by a median 3% of the mean reaction energy (0.04 eV), and four by over 10%. On the same structures and one k-point, VASP differed from our DFT code by a mean 0.7% in both 173 reaction energies (0.01 eV) and 100 removal energies (0.03 eV).", "lowest_structure_in_r²SCAN+rVV10": "The added atoms lie on the surface, and break none of its back bonds. Still whole: 0 of the 4 HF.", "reaction_energies_eV (negative is downhill)": [{"reaction": "HF(g) → HF(surface, split or whole)", "mean_from_the_starting_surface": {"r²SCAN+rVV10": -2.94, "RPBE": -2.37, "rev-vdW-DF2": -2.67, "HSE06": -2.73}, "methods_on_its_sign": "they agree", "mean_from_3_to_4_in_the_cell": {"r²SCAN+rVV10": -3.08, "RPBE": -2.47, "rev-vdW-DF2": -2.8, "HSE06": -2.85}}], "taking_off_an_atom": {"about": "The energy to take one atom of the surface into the gas, alone or with ligands from within 5 Å. PET-MAD-S ranked up to 12 unlike atoms that have enough within that reach, mostly with only their own and the nearest others, and DFT relaxed what the easiest of those left behind. That had no further search, so each value is an upper bound on its reaction's energy in this cell. A lone atom was taken from a modified site. Bonds and moves are net changes, since a like atom can drop into the hole. Only these products were tried.", "from_this_surface": [{"leaves_as": "GaF₃(g)", "its_unpaired_electrons_in_r²SCAN+rVV10": 0, "energy_eV": {"r²SCAN+rVV10": 7.03, "RPBE": 5.23, "rev-vdW-DF2": 6.32, "HSE06": 6.38}, "methods_on_the_sign": "they agree", "bonds_cut": {"Ga–N": 3, "Ga–F": 2}, "net_bonds_gained_by_the_rest": {"Ga–N": 1}, "its_ligands": "It had 1 of its 3 ligands, and took 2 from other atoms.", "atoms_tried": 2, "largest_move_of_the_rest_Å": 0.91}, {"leaves_as": "NH₃(g)", "its_unpaired_electrons_in_r²SCAN+rVV10": 0, "energy_eV": {"r²SCAN+rVV10": 6.43, "RPBE": 4.96, "rev-vdW-DF2": 5.91, "HSE06": 6.05}, "methods_on_the_sign": "they agree", "bonds_cut": {"Ga–N": 3, "N–H": 2}, "net_bonds_gained_by_the_rest": {"Ga–N": 1}, "its_ligands": "It had 1 of its 3 ligands, and took 2 from other atoms.", "atoms_tried": 2, "largest_move_of_the_rest_Å": 0.93}]}, "the_modified_layer": {"about": "All in r²SCAN+rVV10, as means over each group. For the surface's own atoms, two numbers are the values before and after the modification. Bonds are judged by distance. A back bond joins two of the starting surface's atoms, other than H and terminal groups, and counts as broken once it's 25% longer or another atom has gone into it. ICOHP (more negative for a stronger covalent bond, and not a bond energy) and the bond order ICOBI come from our DFT code's own, still provisional projection, and compare only between bonds of the same elements. Bader's charges are left out where their basins are in doubt. Löwdin's depend on the projection, and show only trends.", "added_atoms": [{"atoms": "4 F, bonded to 1 Ga", "height_over_those_Å": 1.61, "Bader_charge_e": -0.76, "Löwdin_charge_e": -0.51, "F–Ga": {"length_Å": 1.773, "ICOHP_eV": -6.95, "ICOBI": 0.64}}, {"atoms": "4 H, bonded to 1 N", "height_over_those_Å": 0.96, "Bader_charge_e": 0.43, "Löwdin_charge_e": 0.34, "H–N": {"length_Å": 1.025, "ICOHP_eV": -8.72, "ICOBI": 0.84}}], "lowest_and_highest_added_atom_over_the_starting_top_Å": [0.95, 1.62], "mean_distance_to_the_nearest_like_added_atom_Å": {"H": 3.2, "F": 3.35}, "the_surface's_atoms": [{"atoms": "4 Ga, bonded to 1 F of the added atoms", "rise_Å": 0.26, "Bader_charge_e": [1.55, 1.8], "change_of_Löwdin_charge_e": 0.13, "back_bonds_an_atom": {"before": 3.0, "kept": 3.0}, "kept_back_bonds": {"to": "N", "length_Å": [1.867, 1.935], "ICOHP_eV": [-6.69, -5.61], "ICOBI": [0.85, 0.648]}}, {"atoms": "4 N, bonded to 1 H of the added atoms", "rise_Å": -0.01, "Bader_charge_e": [-1.59, -1.5], "change_of_Löwdin_charge_e": 0.03, "back_bonds_an_atom": {"before": 3.0, "kept": 3.0}, "kept_back_bonds": {"to": "Ga", "length_Å": [1.858, 1.94], "ICOHP_eV": [-7.05, -5.64], "ICOBI": [0.867, 0.651]}}], "broken_back_bonds_in_the_cell": 0}, "levels_eV": {"about": "The edges are the highest filled and lowest empty levels on the mesh, from the vacuum over the top face. The whole slab's are often states of its untreated back, so the upper half's take only levels with a third or more of their weight above about the starting slab's middle, and can jump by 1 eV or more as a level crosses that share. They are a thin slab's, which may be surface states, and aren't the bulk's ionisation energy or electron affinity.", "edges": {"r²SCAN+rVV10": {"before": {"whole_slab": [-5.87, -3.91], "upper_half": [-5.87, -3.91]}, "after": {"whole_slab": [-7.33, -5.17], "upper_half": [-7.55, -4.28]}}, "HSE06": {"before": {"whole_slab": [-6.27, -3.46], "upper_half": [-6.27, -3.46]}, "after": {"whole_slab": [-7.88, -4.86], "upper_half": [-7.95, -3.95]}}}, "rise_of_the_vacuum_level_over_the_held_atoms'_potential": {"r²SCAN+rVV10": 1.42, "RPBE": 1.42, "rev-vdW-DF2": 1.33, "HSE06": 1.57}}, "other_structures": {"others_that_r²SCAN+rVV10_relaxed_to_within_0.01_to_0.2_eV_a_cell": 0, "some_with_other_sites_or_bonds (which needn't be the next lowest)": [{"r²SCAN+rVV10_energy_above_this_one_eV_a_cell": 1.61, "added_atoms": "4 F bonded to 1 Ga; 4 H bonded to 1 N. Broken bonds of the surface's own: 2. New ones: 2."}]}, "structure": {"about": "Relaxed in r²SCAN+rVV10, in Cartesian Å, and without its 48 deepest atoms.", "cell": [[10.845, 0.0, 0.0], [-4.937, 9.095, 0.0], [0.0, 0.0, 29.0]], "added": ["F 0.43 2.34 12.75", "F 3.38 3.94 12.75", "F 0.91 8.49 12.75", "F -2.03 6.89 12.75", "H 1.53 0.49 12.08", "H 1.87 6.57 12.08", "H 4.34 2.02 12.08", "H -0.94 5.04 12.08"], "others": ["Ga 0.49 9.09 11.14", "Ga 2.96 4.54 11.14", "Ga 0.16 3.03 11.14", "Ga -2.31 7.58 11.14", "N 1.71 0.18 11.12", "N 4.50 1.69 11.12", "N 2.03 6.24 11.12", "N -0.76 4.73 11.12", "N 7.29 3.22 11.12", "N 4.82 7.77 11.12", "Ga 8.15 1.64 10.88", "Ga 5.68 6.18 10.88", "Ga 8.34 4.53 10.28", "Ga 5.62 3.05 10.28", "Ga 3.15 7.60 10.28", "Ga 5.87 9.08 10.28", "Ga 0.31 6.09 10.25", "Ga 2.78 1.54 10.25", "N 1.86 3.24 10.23", "N -0.61 7.78 10.23", "N 7.12 0.19 10.22", "N -0.92 1.71 10.22", "N -3.39 6.26 10.22", "N 4.65 4.73 10.22", "N 3.09 0.96 8.42", "N 0.62 5.51 8.42", "N 5.87 2.47 8.40", "N -2.16 4.00 8.40", "N -4.63 8.55 8.40", "N 3.40 7.02 8.40", "Ga -0.92 8.35 8.39", "Ga 1.55 3.80 8.39", "Ga 6.80 0.76 8.36", "Ga -1.23 2.29 8.36", "Ga 4.33 5.31 8.36", "Ga -3.70 6.84 8.36", "Ga 6.98 3.79 7.51", "Ga 4.51 8.34 7.51", "Ga -1.08 5.32 7.50", "Ga 1.71 6.83 7.50", "Ga 1.39 0.77 7.50", "Ga 4.18 2.28 7.50", "N 6.05 5.51 7.48", "N 8.52 0.96 7.48", "N -2.00 7.03 7.47", "N 0.78 8.54 7.47", "N 0.47 2.48 7.47", "N 3.25 3.99 7.47"]}, "run_times": ["r²SCAN+rVV10 relaxation of the starting surface in our DFT code, with other functionals' single points (96 atoms): 776 s on 16 vCPUs (AMD EPYC).", "r²SCAN+rVV10 relaxations of a gas in our DFT code, with other functionals' single points, 3 runs (2 to 4 atoms): 56 to 1,851 s each on 8 vCPUs (AMD EPYC, Intel Xeon).", "relaxations with the treatment undone, on the learned potential PET-MAD-S (1.6): 37 s on 16 vCPUs (AMD EPYC).", "HSE06 single points in our DFT code, from r²SCAN+rVV10's states, 2 runs (96 to 104 atoms): 29 to 83 s each on one H100.", "basin hopping on the learned potentials PET-MAD-XS and PET-MAD-S (1.6), 2 runs (104 atoms): 1,506 to 2,172 s each on 16 vCPUs (AMD EPYC, Intel Xeon).", "r²SCAN+rVV10 relaxations of a coverage's candidates in our DFT code, with other functionals' single points (104 atoms): 1,418 s on 16 vCPUs (AMD EPYC).", "relaxations with a learned potential, and not DFT, 3 runs (104 atoms): 1 s each on one shared H100.", "r²SCAN+rVV10 relaxations of the surfaces that products leave behind, in our DFT code, with other functionals' single points (100 atoms): 777 s on 16 vCPUs (AMD EPYC)."]}